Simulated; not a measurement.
{"material": "GaN with Ca on 25% of the cation sites and Hf on 25% of the cation sites, stress-free", "series": ["GaN with 12 X on cation sites and 12 Hf on cation sites, in a cell of 48 formula units, stress-free: the element X changes", "GaN with 12 Ca on cation sites and 12 X on cation sites, in a cell of 48 formula units, stress-free: the element X changes", "GaN with n Ca on cation sites and n Hf on cation sites, in a cell of 48 formula units, stress-free: the number n changes"], "method": "Plane-wave PAW DFT in our DFT code, with static nuclei, in a neutral periodic cell of 48 formula units, Ga24Ca12Hf12N48. Structures were searched with the learned potential PET-MAD, which also proposed the steps, and relaxed on r²SCAN+rVV10's forces at the k-point (¼, ¼, ¼). Values in r²SCAN, PBEsol and LDA are each relaxed again in that functional, on its own lattice, and HSE06's are single points on the r²SCAN+rVV10 structures. Energies, gaps and charges are taken on four k-points that include Γ, after a search for lower electronic states, which also tries spin in the main method, and in the others if the gap is narrow. A gap is between the last filled and the first empty level there, a defect's included. The smooth cutoff is centred at 570 eV, or 510 eV in HSE06. The cell's size and c/a are free, and it keeps its hexagonal or cubic shape. The cations are in one fixed quasi-random arrangement. VASP 6.6.1 repeated the r²SCAN+rVV10 points at (¼, ¼, ¼) and 600 eV. Coordinations are Hoppe's effective ones, with their weighted bond lengths. The layered structure is the wurtzite's own cell, relaxed with each column's mean buckling held at zero, so it needn't be a minimum. Rock salt and zinc blende have a quasi-random arrangement of their own. Two cells' levels are lined up by the mean electrostatic potential at their N atoms. There is no vibrational, surface or interface energy.", "known_errors": ["The checks against measurements give mean differences, for r²SCAN+rVV10 unless another method is named. Our marks were set beforehand. A value's is in brackets, and changes between compositions or stresses have to be within 50% of their size, with 80% going the right way.", "The lattice constant a, against AlScN and GaScN films: 0.8% off on 13 values (mark 1%); the changes are 31% off; 9 of 9 go the right way. This met our marks.", "The ratio c/a, against AlScN, AlBN, GaScN and ZnMgO films: 0.9% off on 20 values (mark 1.5%); the changes are 33% off; 12 of 12 go the right way. This met our marks.", "The HSE06 gap, against AlScN, AlBN, AlYN and ZnMgO films: 12% off on 13 values (mark 10%); the changes are 39% off; 7 of 8 go the right way. This missed our marks.", "The dopant's share past which rock salt is lower than wurtzite, against where it first appears in films: 33% off on 4 values (mark 25%). This missed our marks. It's 49% against 35 to 40% in AlScN, 37% against 58% in ZnMgO, and 19% against 30% in AlCrN.", "Other dopants weren't checked, nor the effects of vacancies or strain.", "VASP's r²SCAN+rVV10 differs by 1% on 7 energies (of 339 meV per formula unit on average).", "In undoped crystals, on 33 energies (of 350 meV per formula unit on average), the differences from the RPA are 3% for r²SCAN+rVV10, 5% for r²SCAN, 9% for PBEsol, 6% for LDA and 4% for HSE06.", "A doped cell's stress-free phases are searched twice, the second time harder. So a lower form may remain.", "Another quasi-random arrangement of the dopants changed 36 energies between phases by 5% on average, and 27 meV per formula unit at most."], "doubts": ["Some of these results are doubtful; see the notes after them."], "energy_over_the_wurtzite_phase_meV_per_formula_unit": {"layered hexagonal (held flat)": {"r²SCAN+rVV10": 128.3, "r²SCAN": 139.5, "PBEsol": 112.6, "LDA": 107.7, "HSE06": 137.7, "methods_agree_on_the_sign": "yes"}, "rock salt": {"r²SCAN+rVV10": 123.6, "r²SCAN": 168.3, "PBEsol": 115.2, "LDA": 99.8, "HSE06": 175.4, "r²SCAN+rVV10 in VASP": 111.0, "methods_agree_on_the_sign": "yes"}, "zinc blende": {"r²SCAN+rVV10": 106.9, "r²SCAN": 105.2, "PBEsol": 98.3, "LDA": 100.8, "HSE06": 108.4, "methods_agree_on_the_sign": "yes"}}, "lowest_of_these": {"r²SCAN+rVV10": "wurtzite", "r²SCAN": "wurtzite", "PBEsol": "wurtzite", "LDA": "wurtzite", "HSE06": "wurtzite"}, "changes": {"from": "GaN, stress-free", "the layered hexagonal (held flat) phase's energy over the wurtzite phase's, in meV per formula unit": {"r²SCAN+rVV10": -361.9, "r²SCAN": -355.9, "PBEsol": -355.5, "LDA": -379.3, "HSE06": -352.0, "methods_agree_on_the_sign": "yes"}, "the rock salt phase's energy over the wurtzite phase's, in meV per formula unit": {"r²SCAN+rVV10": -767.7, "r²SCAN": -778.8, "PBEsol": -745.3, "LDA": -780.8, "HSE06": -779.7, "methods_agree_on_the_sign": "yes"}, "the zinc blende phase's energy over the wurtzite phase's, in meV per formula unit": {"r²SCAN+rVV10": 93.2, "r²SCAN": 91.2, "PBEsol": 86.7, "LDA": 90.0, "HSE06": 89.5, "methods_agree_on_the_sign": "yes"}, "the wurtzite phase's gap, in eV": {"r²SCAN+rVV10": -0.66, "r²SCAN": -0.65, "PBEsol": -0.57, "LDA": -0.66, "HSE06": -0.8, "methods_agree_on_the_sign": "yes"}, "the wurtzite phase's last filled and first empty levels, in eV": {"HSE06": [0.13, -0.68]}}, "phases": {"wurtzite": {"search": "PET-MAD relaxed 51 starts, of which 51 kept this phase, and r²SCAN+rVV10 refined 2.", "r²SCAN+rVV10": {"a_A": 3.45, "c_A": 5.283, "c_over_a": 1.531, "mean_u": 0.3942, "least_and_most_buckling_of_a_column_A": [0.24, 0.76], "volume_per_cation_site_A3": 27.23, "by_element": {"Ga": {"coordination": 3.9, "bond_A": 1.97, "bader_charge_e": 1.62}, "Ca": {"coordination": 4.0, "bond_A": 2.317, "bader_charge_e": 1.46}, "Hf": {"coordination": 3.9, "bond_A": 2.046, "bader_charge_e": 2.29}, "N": {"coordination": 3.4, "bond_A": 2.02, "bader_charge_e": -1.75}}}, "r²SCAN": {"a_A": 3.455, "c_A": 5.312}, "PBEsol": {"a_A": 3.447, "c_A": 5.289}, "LDA": {"a_A": 3.418, "c_A": 5.225}, "gap_eV": {"r²SCAN+rVV10": 1.71, "r²SCAN": 1.71, "PBEsol": 1.32, "LDA": 1.47, "HSE06": 2.46}}, "layered hexagonal (held flat)": {"r²SCAN+rVV10": {"a_A": 3.6, "c_A": 4.67, "c_over_a": 1.297, "mean_u": 0.5, "least_and_most_buckling_of_a_column_A": [0.0, 0.0], "volume_per_cation_site_A3": 26.21, "by_element": {"Ga": {"coordination": 3.7, "bond_A": 1.997, "bader_charge_e": 1.62}, "Ca": {"coordination": 4.8, "bond_A": 2.326, "bader_charge_e": 1.43}, "Hf": {"coordination": 4.4, "bond_A": 2.106, "bader_charge_e": 2.34}, "N": {"coordination": 3.7, "bond_A": 2.071, "bader_charge_e": -1.75}}}, "r²SCAN": {"a_A": 3.606, "c_A": 4.696}, "PBEsol": {"a_A": 3.603, "c_A": 4.652}, "LDA": {"a_A": 3.572, "c_A": 4.6}, "gap_eV": {"r²SCAN+rVV10": 1.59, "r²SCAN": 1.59, "PBEsol": 1.21, "LDA": 1.27, "HSE06": 2.28}, "last_filled_and_first_empty_levels'_shifts_from_the_wurtzite_phase_eV": {"HSE06": [0.22, 0.04]}}, "rock salt": {"search": "PET-MAD relaxed 59 starts, of which 59 kept this phase, and r²SCAN+rVV10 refined 4.", "r²SCAN+rVV10": {"a_A": 4.544, "volume_per_cation_site_A3": 23.45, "by_element": {"Ga": {"coordination": 4.2, "bond_A": 2.046, "bader_charge_e": 1.61}, "Hf": {"coordination": 5.7, "bond_A": 2.197, "bader_charge_e": 2.41}, "Ca": {"coordination": 5.7, "bond_A": 2.418, "bader_charge_e": 1.44}, "N": {"coordination": 4.4, "bond_A": 2.134, "bader_charge_e": -1.77}}}, "r²SCAN": {"a_A": 4.565}, "PBEsol": {"a_A": 4.537}, "LDA": {"a_A": 4.494}, "gap_eV": {"r²SCAN+rVV10": 2.15, "r²SCAN": 2.12, "PBEsol": 1.75, "LDA": 1.74, "HSE06": 2.87}, "last_filled_and_first_empty_levels'_shifts_from_the_wurtzite_phase_eV": {"HSE06": [-0.22, 0.19]}}, "zinc blende": {"search": "PET-MAD relaxed 51 starts, of which 51 kept this phase, and r²SCAN+rVV10 refined 2.", "r²SCAN+rVV10": {"a_A": 4.786, "volume_per_cation_site_A3": 27.41, "by_element": {"Ga": {"coordination": 3.8, "bond_A": 1.975, "bader_charge_e": 1.59}, "Hf": {"coordination": 3.9, "bond_A": 2.049, "bader_charge_e": 2.27}, "Ca": {"coordination": 3.9, "bond_A": 2.293, "bader_charge_e": 1.44}, "N": {"coordination": 3.5, "bond_A": 2.027, "bader_charge_e": -1.73}}}, "r²SCAN": {"a_A": 4.799}, "PBEsol": {"a_A": 4.785}, "LDA": {"a_A": 4.739}, "gap_eV": {"r²SCAN+rVV10": 1.48, "r²SCAN": 1.49, "PBEsol": 1.11, "LDA": 1.25, "HSE06": 2.23}, "last_filled_and_first_empty_levels'_shifts_from_the_wurtzite_phase_eV": {"HSE06": [-0.04, -0.27]}}}, "r²SCAN+rVV10_structure_of_the_wurtzite_phase": {"cell_A": [[10.35, 0.0, 0.0], [0.0, 11.951, 0.0], [0.0, 0.0, 10.565]], "fractional_positions": {"Ga": "0.9933 0.0021 0.0022; 0.1714 0.2416 0.9977; 0.9967 0.0146 0.4997; 0.1503 0.2582 0.5068; 0.9922 0.1772 0.7523; 0.1505 0.4093 0.7486; 0.9835 0.6598 0.2595; 0.9898 0.4940 0.5136; 0.9930 0.6563 0.7415; 0.3380 0.1753 0.2628; 0.5073 0.4135 0.2657; 0.5075 0.2533 0.5083; 0.5113 0.9296 0.2664; 0.5109 0.9188 0.7526; 0.8333 0.2497 0.9882; 0.6729 0.0032 0.5079; 0.8398 0.2466 0.5125; 0.6718 0.1707 0.7468; 0.8290 0.4133 0.7467; 0.6673 0.4930 0.9973; 0.8290 0.9141 0.2678; 0.6779 0.4948 0.5106; 0.8333 0.7457 0.5065; 0.6822 0.6596 0.7529", "Ca": "0.9978 0.1658 0.2316; 0.1621 0.4093 0.2402; 0.1563 0.9287 0.2354; 0.1536 0.9199 0.7532; 0.3462 0.0064 0.9974; 0.3361 0.0060 0.4859; 0.3321 0.1673 0.7273; 0.5080 0.4182 0.7416; 0.3281 0.4879 0.0013; 0.3260 0.6723 0.7472; 0.6942 0.0023 0.9958; 0.8413 0.7582 0.9895", "Hf": "0.9878 0.4944 0.9845; 0.1575 0.7462 0.0143; 0.1462 0.7493 0.4922; 0.5072 0.2556 0.0027; 0.5101 0.7472 0.0000; 0.3377 0.6670 0.2540; 0.3235 0.4868 0.4962; 0.5138 0.7512 0.5099; 0.6671 0.1626 0.2569; 0.8243 0.4157 0.2519; 0.6710 0.6654 0.2536; 0.8397 0.9220 0.7224", "N": "0.9568 0.9902 0.1794; 0.1914 0.2331 0.1780; 0.9948 0.1741 0.4483; 0.1450 0.4214 0.4547; 0.9841 0.0291 0.6796; 0.1361 0.2606 0.6887; 0.9982 0.1675 0.9459; 0.1397 0.3992 0.9418; 0.9715 0.5095 0.1801; 0.1532 0.7213 0.2123; 0.9791 0.6533 0.4447; 0.1345 0.9122 0.4562; 0.9899 0.4950 0.7006; 0.1342 0.7386 0.6774; 0.0153 0.6552 0.9269; 0.1510 0.9106 0.9865; 0.3619 0.0142 0.2329; 0.5053 0.2568 0.2070; 0.3302 0.2087 0.4493; 0.5179 0.4176 0.4544; 0.3519 0.9748 0.7047; 0.5264 0.2419 0.6823; 0.3395 0.1946 0.9414; 0.5177 0.4155 0.9580; 0.3574 0.5045 0.2337; 0.5077 0.7573 0.2038; 0.3353 0.6688 0.4556; 0.5338 0.9080 0.4487; 0.3055 0.4866 0.6840; 0.5339 0.7494 0.6970; 0.3319 0.6808 0.9750; 0.5243 0.8987 0.9351; 0.6710 0.9952 0.2171; 0.8108 0.2605 0.1780; 0.6768 0.1658 0.4494; 0.8330 0.4114 0.4482; 0.6679 0.0079 0.6946; 0.8308 0.2553 0.6965; 0.6741 0.1828 0.9337; 0.8217 0.4105 0.9369; 0.6613 0.4990 0.1950; 0.8325 0.7497 0.2146; 0.6747 0.6591 0.4472; 0.8330 0.9139 0.4601; 0.6940 0.5102 0.6874; 0.8371 0.7406 0.6934; 0.6636 0.6473 0.9422; 0.8672 0.9265 0.9037"}}, "notes_on_the_results": {"doubts": ["The single point of the layered phase gave no value in VASP.", "The single point of the zinc blende phase gave no value in VASP."]}, "run_times": ["one phase's search with PET-MAD, and its r²SCAN+rVV10 relaxations in our DFT code, 6 runs (96 atoms): 137 to 358 s each on 8 vCPUs (AMD EPYC, Intel Xeon).", "one route's r²SCAN+rVV10 relaxations and elastic bands in our DFT code, with starts and steps from PET-MAD (96 atoms): 1,057 s on 8 vCPUs (AMD EPYC).", "r²SCAN+rVV10 single points in our DFT code, with a search for lower electronic states and Bader charges (96 atoms): 2,336 s on 8 vCPUs (Intel Xeon).", "the phases, bands and saddle relaxed again in r²SCAN, in our DFT code, with steps from PET-MAD (96 atoms): 1,236 s on 8 vCPUs (Intel Xeon).", "r²SCAN single points in our DFT code, with a search for lower electronic states (96 atoms): 574 s on 8 vCPUs (AMD EPYC).", "the phases, bands and saddle relaxed again in PBEsol, in our DFT code, with steps from PET-MAD (96 atoms): 645 s on 8 vCPUs (AMD EPYC).", "PBEsol single points in our DFT code, with a search for lower electronic states (96 atoms): 122 s on 8 vCPUs (AMD EPYC).", "the phases, bands and saddle relaxed again in LDA, in our DFT code, with steps from PET-MAD (96 atoms): 534 s on 8 vCPUs (AMD EPYC).", "LDA single points in our DFT code, with a search for lower electronic states (96 atoms): 624 s on 8 vCPUs (Intel Xeon).", "HSE06 single points in our DFT code, with a search for lower electronic states (96 atoms): 3,295 s on 16 vCPUs (Intel Xeon)."]}